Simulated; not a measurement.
{"formula": "Hf2In5", "space_group": "P4/mbm", "property": "Bader charges", "method": {"name": "r²SCAN, with Bader's analysis of the density", "program": "our DFT code", "known_error": "In our tests on over 100 crystals, our DFT code's and VASP's mean charges of an element differed by 0.01 e in the median, and by about 0.3 e at most, in perchlorates, where our DFT code's match a calculation with all the electrons."}, "notes": ["A Bader charge is not an oxidation state: in a salt it's usually smaller, and in an alloy it also counts how the atoms share the space.", "Our own script averages the atoms' charges, and gives any maximum of the density on a bond between two like atoms of a non-metal or metalloid to those atoms.", "Electrons between the atoms, as in an electride, count as an atom's unless the density has a maximum there.", "The values leave out spin–orbit coupling."], "structure": {"cell": {"a": 10.319, "c": 3.056}, "sites": [["Hf", "4g", 0.18, 0.68, 0], ["In", "2c", 0, 0.5, 0.5], ["In", "8j", 0.0618, 0.2088, 0.5]], "relaxed_in": "r²SCAN", "starting_structure": "a calculated one from the Materials Project"}, "values": {"mean_charges_e": {"Hf": 1.0, "In": -0.4}, "mean_basin_volumes_Å3": {"Hf": 17.6, "In": 25.5}}, "ground_state": {"method": "r²SCAN", "program": "our DFT code", "energy_above_hull_meV_per_atom": 0, "magnetic_order": "none"}, "run_times": {"this_property": ["Our DFT code, r²SCAN single point with Bader charges (14 atoms, 288 k-points): 57 s on 4 vCPUs (AMD EPYC)."]}}